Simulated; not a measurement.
{"series": "Ti in the voids of amorphous equal alloys of Ta", "what_changes": "the other metal", "about": "These values are gathered from the members' own records, and the series may have further members that aren't given here. A pair of members is compared in the methods that have both. The methods disagree on it if two put it in opposite orders, each by more than any stated margin, and it's otherwise too close to tell if one is within that margin. Signs are counted likewise. A percentage is null where the mean size is within the margin. Agreement between methods doesn't show that they're right.", "quantities": [{"quantity": "the mean solution energy of an extra atom that was put into a void, against its element, in eV", "methods_and_checks": ["Plane-wave PAW DFT, on paths that a learned potential proposed, in cells of 100 to 120 atoms that learned potentials quenched. The other methods are single points on them, and PBEsol's and RPBE's are scaled to their own volumes. This missed its check. In 16 scored cases in glasses of metals alone, the main method's mean barrier was on average 48% from the measured activation energy of diffusion (Hahn et al., 1987; Dörner and Mehrer, 1991; Sharma et al., 1994; Faupel et al., 2003; Rigoni et al., 2024), and too low in all, where our mark was 20%. So these single hops' barriers and rates shouldn't be taken for those of long-range diffusion. Changes between guests in one glass were off by a mean of 0.18 eV, or 65% of their measured size, and 8 of the 8 over 0.3 eV had the right sign. Ag's mean barrier in CuZr was 32% over a doubtful measurement that we had set aside beforehand. No solution energy was checked. Sites differ, so in nitrides and carbides a case's mean solution energy has a standard error of about 0.24 eV (34% of its typical size), and its mean barrier one of 0.23 eV (18%). In other hosts those are 0.16 eV (26%) and 0.18 eV (16%)."]}, {"quantity": "the mean barrier of the lowest single hop that was found from where it came to rest, in eV", "methods_and_checks": ["Plane-wave PAW DFT, on paths that a learned potential proposed, in cells of 100 to 120 atoms that learned potentials quenched. The other methods are single points on them, and PBEsol's and RPBE's are scaled to their own volumes. This missed its check. In 16 scored cases in glasses of metals alone, the main method's mean barrier was on average 48% from the measured activation energy of diffusion (Hahn et al., 1987; Dörner and Mehrer, 1991; Sharma et al., 1994; Faupel et al., 2003; Rigoni et al., 2024), and too low in all, where our mark was 20%. So these single hops' barriers and rates shouldn't be taken for those of long-range diffusion. Changes between guests in one glass were off by a mean of 0.18 eV, or 65% of their measured size, and 8 of the 8 over 0.3 eV had the right sign. Ag's mean barrier in CuZr was 32% over a doubtful measurement that we had set aside beforehand. No solution energy was checked. Sites differ, so in nitrides and carbides a case's mean solution energy has a standard error of about 0.24 eV (34% of its typical size), and its mean barrier one of 0.23 eV (18%). In other hosts those are 0.16 eV (26%) and 0.18 eV (16%)."], "members": [{"member": "amorphous Co₅₀Ta₅₀"}, {"member": "amorphous Ni₅₀Ta₅₀", "note": "In 6 of 6 places it took a host atom's site.", "r²SCAN": 1.61, "PBEsol": 1.53, "RPBE": 1.41}, {"member": "amorphous Cu₅₀Ta₅₀", "note": "In 5 of 6 places it took a host atom's site. Its record has doubts on 1 of 6 places.", "r²SCAN": 1.25, "PBEsol": 1.21, "RPBE": 1.13}]}, {"quantity": "the mean energy at that hop's top, against the guest's element, in eV", "methods_and_checks": ["Plane-wave PAW DFT, on paths that a learned potential proposed, in cells of 100 to 120 atoms that learned potentials quenched. The other methods are single points on them, and PBEsol's and RPBE's are scaled to their own volumes. This missed its check. In 16 scored cases in glasses of metals alone, the main method's mean barrier was on average 48% from the measured activation energy of diffusion (Hahn et al., 1987; Dörner and Mehrer, 1991; Sharma et al., 1994; Faupel et al., 2003; Rigoni et al., 2024), and too low in all, where our mark was 20%. So these single hops' barriers and rates shouldn't be taken for those of long-range diffusion. Changes between guests in one glass were off by a mean of 0.18 eV, or 65% of their measured size, and 8 of the 8 over 0.3 eV had the right sign. Ag's mean barrier in CuZr was 32% over a doubtful measurement that we had set aside beforehand. No solution energy was checked. Sites differ, so in nitrides and carbides a case's mean solution energy has a standard error of about 0.24 eV (34% of its typical size), and its mean barrier one of 0.23 eV (18%). In other hosts those are 0.16 eV (26%) and 0.18 eV (16%)."], "members": [{"member": "amorphous Co₅₀Ta₅₀"}, {"member": "amorphous Ni₅₀Ta₅₀", "note": "In 6 of 6 places it took a host atom's site.", "r²SCAN": 1.83, "PBEsol": 1.71, "RPBE": 1.63}, {"member": "amorphous Cu₅₀Ta₅₀", "note": "In 5 of 6 places it took a host atom's site. Its record has doubts on 1 of 6 places.", "r²SCAN": 1.67, "PBEsol": 1.64, "RPBE": 1.6}]}]}